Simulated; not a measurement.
{"material": "amorphous SiO₂/largely crystalline HfO₂ with an oxide layer of 75% Ta and 25% Y", "family": "dipole layers between amorphous silica and largely crystalline hafnia", "design": {"dopant": "Ta", "codopant": "Y", "share": 25}, "added_cations_1e14_per_cm2": {"Ta": 5.44, "Y": 1.81}, "method": "Learned potentials made this structure. NEP89 quenched the two films, and PET-MAD relaxed them, and then, with every mass set to 25 u, melted the middle of the stack at 5000 K, held it at 3200 K for 4.5 ps, cooled it to 1400 K in 9 ps and then to 100 K, and relaxed it. r²SCAN at 500 eV (PAW, Γ point, dipole correction) then relaxed it for up to 12 steps, towards 0.12 eV/Å. Atoms tagged 0 stayed where the potentials put them, and those tagged 2 moved as one body. The undoped stacks' and crystalline oxides' values were calculated beforehand in the DFT code, with the same PAW files. A threshold shift is the vacuum step of a blank, which is the same stack with a layer of HfO₂, less this stack's.", "check_against_measurements": "This method missed its check: for six elements, differences between mean shifts were 0.32 V off, where 0.25 was allowed and predicting no change gives 0.44. That supports a large change's direction, and not its size. The other quantities are unchecked. Measured with Y alone, in other stacks: −0.14 V for 0.1 nm of its oxide, and −0.22 V for 0.7 nm (Zheng et al., IEEE Transactions on Electron Devices, 2022).", "limits": "There is no silicon channel, gate metal or fixed charge, and the layer was put at the interface by hand. The potentials have no explicit long-range electrostatics. PET-MAD's energies favour large dipoles more than r²SCAN's do, so it probably exaggerates differences between layers. The slab's free faces can set its gap. The melt's height is fixed by an assumed volume for each oxide, which the added thickness mostly repeats.", "note": "This is one small glass. Its step scatters from glass to glass by 0.6 to 1.2 V, depending on the layer, so only the mean of many is a prediction. A state's shares are as the DFT code divides it among the atoms, and another division would give other shares.", "zero_of_the_shifts": "The blank only adds HfO₂ to HfO₂, which should shift nothing, yet its vacuum step lies 0.26 ± 0.05 V from that of the stack with no layer, for an unknown cause. So the zero of these shifts is unsure by about that much, and those from the blank were mostly more negative than the measured ones. This layer's mean shift is negative from the blank and positive from the stack with no layer, so the calculation doesn't show which way it moves a threshold.", "threshold_shift_of_all_cells_V": {"mean": -0.207, "standard_error": 0.069, "cells": 126, "mean_from_the_stack_with_no_layer": 0.056}, "r2SCAN": {"vacuum_step_hafnia_less_silica_eV": -2.337, "slab_gap_eV": 3.978, "highest_filled_state_shares": {"O": 0.96, "Si": 0.0, "Hf": 0.02, "Ta": 0.02, "Y": 0.0}, "lowest_empty_state_shares": {"O": 0.37, "Si": 0.0, "Hf": 0.14, "Ta": 0.47, "Y": 0.01}, "threshold_shift_V": 0.677, "largest_force_left_eV_per_angstrom": 0.108, "dopants": {"Ta": {"effective_coordination_number": 5.27, "oxygen_bond_angstrom": 1.951, "share_of_its_oxygens_on_Si": 0.08, "share_of_its_oxygens_on_Hf": 0.71}, "Y": {"effective_coordination_number": 5.23, "oxygen_bond_angstrom": 2.287, "share_of_its_oxygens_on_Si": 0.23, "share_of_its_oxygens_on_Hf": 0.85}}, "Si_O_Si_bridges": 44, "oxygens_on_one_Si": 8, "O_O_bonds": 0}, "structure_from_the_learned_potentials": {"cell_angstrom": [10.5, 10.5, 30.0], "elements": "O O O O O O Si O O O O Si O Si O O O O O O Si Si O O O Si O O Si Si O O Si O O O Si Si O O O Si O Si O Si O O O O O Si Si Si O O Si Si O Si O Si O Si O O O Si O O O Si O Hf Hf O O Hf O Hf Hf O O Hf O O Hf O O O O O Hf Hf Hf O O O O O O Hf O Hf O O O Hf O Hf O Hf Hf Hf O O Hf O O O O O O Hf O O O O O O O O Hf O O O Hf Hf O O Hf Hf O O O O O Ta O O Ta O O O O Ta O O Y O O O O Ta Y Ta O Ta O O", "tags": "01110010100100101010101110010100001011001011010001100111001001001101110112221122112222222111111122212222122211122111112121111222112112212122211111111111111111111111111111", "positions_angstrom": [[5.513, 0.102, 5.768], [9.77, 8.931, 11.308], [10.36, 6.511, 12.325], [5.849, 7.124, 10.911], [1.048, 9.253, 6.531], [4.401, 6.578, 8.656], [4.359, 3.113, 9.872], [0.268, 1.223, 5.727], [2.31, 5.761, 13.177], [9.171, 1.807, 7.713], [7.974, 6.078, 5.598], [4.919, 7.462, 15.193], [6.774, 4.021, 6.577], [9.333, 6.546, 8.34], [4.109, 8.824, 15.107], [2.059, 8.61, 8.845], [8.108, 0.349, 12.181], [5.366, 3.629, 8.658], [9.279, 6.711, 9.954], [2.837, 3.448, 9.218], [5.042, 7.731, 9.628], [8.251, 4.642, 6.377], [5.163, 3.727, 11.18], [7.931, 7.38, 12.292], [5.761, 1.483, 12.572], [6.03, 10.327, 8.782], [4.247, 4.987, 6.614], [6.414, 0.288, 10.253], [10.263, 1.562, 8.865], [2.447, 8.821, 10.383], [8.074, 7.434, 7.786], [4.642, 2.486, 6.359], [9.298, 1.867, 6.093], [9.106, 3.44, 5.655], [9.626, 0.686, 10.036], [2.879, 0.58, 6.267], [6.536, 0.258, 11.871], [1.405, 6.204, 11.924], [4.71, 0.629, 8.241], [7.489, 8.835, 5.672], [2.767, 0.998, 13.1], [4.408, 0.924, 6.651], [1.912, 7.604, 11.284], [2.711, 1.191, 11.466], [7.22, 0.104, 7.728], [5.616, 3.124, 12.656], [5.75, 8.758, 8.545], [9.016, 5.047, 7.766], [2.831, 7.26, 6.711], [1.724, 2.492, 11.38], [2.075, 10.309, 10.882], [1.318, 0.357, 6.647], [1.547, 7.996, 7.438], [1.514, 3.56, 10.174], [4.393, 3.52, 13.652], [1.386, 5.052, 10.762], [7.268, 7.373, 6.352], [4.265, 6.544, 7.034], [6.03, 9.326, 12.413], [5.257, 3.793, 7.046], [1.049, 0.831, 8.184], [6.354, 7.733, 12.367], [5.643, 7.14, 6.392], [7.098, 10.354, 6.116], [3.984, 1.625, 10.551], [4.045, 8.738, 10.405], [0.276, 7.023, 7.72], [9.526, 0.019, 11.497], [7.004, 3.648, 13.315], [0.214, 3.048, 9.374], [8.124, 0.929, 5.455], [9.308, 7.378, 11.45], [2.341, 1.982, 20.169], [0.422, 1.839, 24.115], [0.423, 7.094, 24.113], [5.676, 2.992, 24.536], [4.069, 4.359, 18.823], [3.073, 4.576, 14.556], [9.177, 8.244, 24.538], [9.174, 9.679, 23.009], [0.558, 0.879, 20.45], [9.177, 9.928, 20.901], [2.168, 8.242, 24.539], [7.422, 7.095, 24.118], [7.422, 0.59, 22.528], [3.922, 0.59, 22.526], [2.173, 4.428, 23.016], [5.673, 8.243, 24.545], [9.173, 5.801, 24.486], [5.699, 1.778, 20.351], [5.77, 7.532, 16.67], [2.08, 4.907, 20.777], [5.816, 8.596, 18.436], [2.07, 8.712, 19.002], [7.378, 0.695, 20.399], [8.861, 7.112, 20.525], [7.426, 3.316, 22.722], [3.923, 5.841, 22.531], [0.426, 5.833, 22.533], [5.898, 10.213, 16.954], [0.424, 3.307, 22.724], [3.922, 7.092, 24.117], [5.67, 0.552, 24.483], [2.172, 9.677, 23.008], [9.198, 3.116, 16.871], [0.423, 8.557, 22.715], [2.176, 5.8, 24.488], [5.674, 4.432, 23.012], [3.794, 1.526, 18.082], [4.122, 0.61, 20.299], [1.63, 1.311, 15.947], [5.672, 9.68, 23.014], [9.177, 4.43, 23.015], [7.366, 5.749, 20.401], [5.67, 4.777, 20.994], [9.164, 4.559, 20.856], [7.751, 3.409, 15.16], [5.736, 9.8, 20.841], [2.171, 2.989, 24.544], [7.68, 1.712, 18.458], [3.923, 3.315, 22.727], [0.782, 2.833, 18.245], [3.149, 7.08, 19.226], [3.941, 5.696, 20.348], [7.434, 4.522, 18.811], [9.172, 0.549, 24.482], [3.924, 8.563, 22.728], [0.422, 0.583, 22.53], [7.517, 9.662, 18.904], [9.337, 1.94, 20.313], [7.422, 5.842, 22.534], [1.606, 3.218, 14.32], [9.388, 8.582, 19.267], [9.173, 2.991, 24.541], [5.671, 5.801, 24.486], [4.073, 9.564, 18.796], [7.423, 1.846, 24.111], [0.258, 5.897, 20.43], [7.422, 8.564, 22.727], [2.172, 0.547, 24.48], [3.922, 1.842, 24.112], [9.101, 3.39, 18.884], [2.266, 9.929, 20.791], [0.711, 7.78, 20.214], [0.808, 9.878, 14.562], [9.971, 2.268, 14.738], [10.118, 5.287, 18.556], [0.297, 9.139, 16.185], [5.763, 7.171, 13.786], [9.227, 10.042, 16.776], [7.584, 0.526, 17.007], [8.073, 5.385, 16.023], [4.209, 6.007, 15.529], [2.6, 3.718, 16.635], [7.484, 1.389, 15.427], [9.534, 6.287, 16.84], [2.082, 9.281, 16.979], [0.367, 5.022, 16.01], [3.652, 0.067, 16.236], [0.298, 7.82, 17.796], [0.052, 0.739, 12.493], [5.843, 6.819, 19.435], [6.112, 3.567, 16.126], [1.035, 1.283, 14.002], [5.954, 5.286, 17.26], [0.571, 3.135, 16.178], [0.384, 10.146, 18.94], [2.785, 3.015, 18.426], [10.002, 7.596, 15.466], [8.292, 7.33, 17.916]]}, "structure_after_r2SCAN": {"cell_angstrom": [10.5, 10.5, 30.0], "elements": "O O O O O O Si O O O O Si O Si O O O O O O Si Si O O O Si O O Si Si O O Si O O O Si Si O O O Si O Si O Si O O O O O Si Si Si O O Si Si O Si O Si O Si O O O Si O O O Si O Hf Hf O O Hf O Hf Hf O O Hf O O Hf O O O O O Hf Hf Hf O O O O O O Hf O Hf O O O Hf O Hf O Hf Hf Hf O O Hf O O O O O O Hf O O O O O O O O Hf O O O Hf Hf O O Hf Hf O O O O O Ta O O Ta O O O O Ta O O Y O O O O Ta Y Ta O Ta O O", "tags": "01110010100100101010101110010100001011001011010001100111001001001101110112221122112222222111111122212222122211122111112121111222112112212122211111111111111111111111111111", "positions_angstrom": [[5.513, 0.102, 5.768], [9.765, 8.904, 11.261], [10.363, 6.483, 12.301], [5.907, 7.106, 10.854], [1.048, 9.253, 6.531], [4.401, 6.578, 8.656], [4.358, 3.117, 9.842], [0.268, 1.223, 5.727], [2.302, 5.719, 13.123], [9.171, 1.807, 7.713], [7.974, 6.078, 5.598], [4.963, 7.379, 15.077], [6.774, 4.021, 6.577], [9.333, 6.546, 8.34], [4.207, 8.767, 14.955], [2.059, 8.61, 8.845], [8.118, 0.329, 12.173], [5.366, 3.629, 8.658], [9.279, 6.677, 9.948], [2.837, 3.448, 9.218], [5.059, 7.723, 9.612], [8.251, 4.642, 6.377], [5.104, 3.742, 11.159], [7.959, 7.365, 12.285], [5.74, 1.464, 12.537], [6.03, 10.327, 8.782], [4.247, 4.987, 6.614], [6.428, 0.257, 10.255], [10.263, 1.562, 8.865], [2.467, 8.803, 10.368], [8.074, 7.434, 7.786], [4.642, 2.486, 6.359], [9.298, 1.867, 6.093], [9.106, 3.44, 5.655], [9.546, 0.627, 9.942], [2.879, 0.58, 6.267], [6.539, 0.234, 11.869], [1.4, 6.196, 11.884], [4.71, 0.629, 8.241], [7.489, 8.835, 5.672], [2.885, 0.862, 12.976], [4.408, 0.924, 6.651], [1.908, 7.606, 11.279], [2.797, 1.15, 11.369], [7.22, 0.104, 7.728], [5.619, 3.118, 12.594], [5.75, 8.758, 8.545], [9.016, 5.047, 7.766], [2.831, 7.26, 6.711], [1.833, 2.481, 11.393], [2.101, 10.314, 10.774], [1.318, 0.357, 6.647], [1.547, 7.996, 7.438], [1.534, 3.542, 10.19], [4.471, 3.58, 13.642], [1.383, 5.04, 10.737], [7.268, 7.373, 6.352], [4.265, 6.544, 7.034], [6.057, 9.292, 12.415], [5.257, 3.793, 7.046], [1.049, 0.831, 8.184], [6.382, 7.7, 12.314], [5.643, 7.14, 6.392], [7.098, 10.354, 6.116], [4.049, 1.603, 10.463], [4.061, 8.695, 10.429], [0.276, 7.023, 7.72], [9.491, -0.015, 11.407], [7.094, 3.58, 13.077], [0.21, 3.009, 9.451], [8.124, 0.929, 5.455], [9.318, 7.353, 11.429], [2.497, 1.812, 20.063], [0.602, 1.493, 23.673], [0.603, 6.748, 23.671], [5.856, 2.646, 24.094], [4.324, 4.392, 18.369], [3.036, 4.551, 14.501], [9.357, 7.897, 24.096], [9.354, 9.333, 22.567], [0.73, 0.673, 20.03], [9.32, 9.561, 20.487], [2.348, 7.895, 24.097], [7.602, 6.749, 23.676], [7.602, 0.243, 22.086], [4.102, 0.243, 22.084], [2.353, 4.082, 22.574], [5.853, 7.897, 24.103], [9.353, 5.455, 24.044], [5.93, 1.464, 20.078], [5.876, 7.412, 16.49], [2.368, 4.591, 20.098], [5.67, 8.447, 18.304], [2.206, 8.538, 18.598], [7.583, 0.355, 19.974], [9.174, 6.796, 20.161], [7.606, 2.97, 22.28], [4.103, 5.495, 22.089], [0.606, 5.486, 22.091], [5.937, 10.069, 16.76], [0.604, 2.96, 22.282], [4.102, 6.746, 23.675], [5.85, 0.205, 24.041], [2.352, 9.33, 22.566], [9.358, 2.915, 16.606], [0.603, 8.21, 22.273], [2.356, 5.453, 24.046], [5.854, 4.086, 22.57], [3.926, 1.649, 18.002], [4.221, 0.522, 19.913], [1.562, 1.069, 15.816], [5.852, 9.334, 22.572], [9.357, 4.084, 22.573], [7.61, 5.496, 19.985], [5.875, 4.509, 20.567], [9.369, 4.23, 20.446], [7.957, 3.187, 14.824], [5.782, 9.432, 20.31], [2.351, 2.642, 24.102], [7.885, 1.399, 18.101], [4.103, 2.968, 22.285], [0.864, 2.497, 18.19], [3.79, 7.263, 18.878], [4.307, 5.616, 19.916], [7.616, 4.242, 18.451], [9.352, 0.203, 24.04], [4.104, 8.217, 22.286], [0.602, 0.236, 22.088], [7.65, 9.306, 18.511], [9.407, 1.593, 20.048], [7.602, 5.496, 22.092], [1.853, 2.95, 14.261], [9.509, 8.275, 18.838], [9.353, 2.645, 24.099], [5.851, 5.455, 24.044], [4.007, 9.686, 18.301], [7.603, 1.499, 23.669], [0.456, 5.587, 19.982], [7.602, 8.217, 22.285], [2.352, 0.2, 24.038], [4.102, 1.495, 23.67], [9.232, 3.064, 18.603], [2.391, 9.704, 20.388], [1.063, 7.398, 19.768], [0.893, 9.72, 14.198], [10.096, 2.24, 14.447], [10.353, 4.978, 18.156], [0.423, 8.916, 15.798], [5.778, 7.051, 13.677], [9.312, 9.701, 16.428], [7.677, 0.212, 16.663], [8.313, 5.152, 15.59], [4.208, 5.95, 15.432], [2.577, 3.594, 16.612], [7.65, 1.143, 15.126], [9.774, 6.018, 16.43], [2.185, 9.047, 16.585], [0.623, 4.809, 15.619], [3.756, -0.004, 16.093], [0.445, 7.566, 17.41], [0.091, 0.74, 12.289], [6.143, 6.616, 19.17], [6.362, 3.367, 15.855], [1.124, 1.138, 13.783], [6.25, 5.148, 16.896], [0.709, 2.896, 16.02], [0.521, 9.89, 18.558], [2.867, 3.09, 18.427], [10.183, 7.356, 15.074], [8.496, 6.883, 17.611]]}, "run_times": ["melt and quench of 2 cells with the learned potential PET-MAD, 64 runs (170 atoms): 2,291 to 6,774 s each on 4 vCPUs (AMD EPYC, Intel Xeon).", "r²SCAN relaxation, 128 runs (170 atoms): 118 to 1,296 s each on 16 vCPUs (AMD EPYC, Intel Xeon).", "HSE06 single point, 4 runs (170 atoms): 442 to 1,157 s each on 16 vCPUs (AMD EPYC)."]}